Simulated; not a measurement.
{"material": "amorphous SiO₂/largely crystalline HfO₂ with an oxide layer of 50% Po and 50% Ta", "family": "dipole layers between amorphous silica and largely crystalline hafnia", "design": {"dopant": "Po", "codopant": "Ta", "share": 50}, "added_cations_1e14_per_cm2": {"Po": 3.63, "Ta": 3.63}, "method": "Learned potentials made this structure. NEP89 quenched the two films, and PET-MAD relaxed them, and then, with every mass set to 25 u, melted the middle of the stack at 5000 K, held it at 3200 K for 4.5 ps, cooled it to 1400 K in 9 ps and then to 100 K, and relaxed it. r²SCAN at 500 eV (PAW, Γ point, dipole correction) then relaxed it for up to 12 steps, towards 0.12 eV/Å. Atoms tagged 0 stayed where the potentials put them, and those tagged 2 moved as one body. The undoped stacks' and crystalline oxides' values were calculated beforehand in the DFT code, with the same PAW files. A threshold shift is the vacuum step of a blank, which is the same stack with a layer of HfO₂, less this stack's.", "check_against_measurements": "This method missed its check: for six elements, differences between mean shifts were 0.32 V off, where 0.25 was allowed and predicting no change gives 0.44. That supports a large change's direction, and not its size. The other quantities are unchecked. No measured shift was compared for Po.", "limits": "There is no silicon channel, gate metal or fixed charge, and the layer was put at the interface by hand. The potentials have no explicit long-range electrostatics. PET-MAD's energies favour large dipoles more than r²SCAN's do, so it probably exaggerates differences between layers. The slab's free faces can set its gap. The melt's height is fixed by an assumed volume for each oxide, which the added thickness mostly repeats.", "note": "This is one small glass. Its step scatters from glass to glass by 0.6 to 1.2 V, depending on the layer, so only the mean of many is a prediction. A state's shares are as the DFT code divides it among the atoms, and another division would give other shares.", "zero_of_the_shifts": "The blank only adds HfO₂ to HfO₂, which should shift nothing, yet its vacuum step lies 0.26 ± 0.05 V from that of the stack with no layer, for an unknown cause. So the zero of these shifts is unsure by about that much, and those from the blank were mostly more negative than the measured ones.", "threshold_shift_of_all_cells_V": {"mean": -0.796, "standard_error": 0.076, "cells": 125, "mean_from_the_stack_with_no_layer": -0.512}, "r2SCAN": {"vacuum_step_hafnia_less_silica_eV": 0.049, "slab_gap_eV": 1.757, "highest_filled_state_shares": {"O": 0.95, "Si": 0.0, "Hf": 0.04, "Ta": 0.01, "Po": 0.01}, "lowest_empty_state_shares": {"O": 0.46, "Si": 0.03, "Hf": 0.0, "Ta": 0.01, "Po": 0.5}, "threshold_shift_V": -1.017, "largest_force_left_eV_per_angstrom": 0.077, "dopants": {"Po": {"effective_coordination_number": 4.02, "oxygen_bond_angstrom": 2.1, "share_of_its_oxygens_on_Si": 0.44, "share_of_its_oxygens_on_Hf": 0.38}, "Ta": {"effective_coordination_number": 5.22, "oxygen_bond_angstrom": 1.95, "share_of_its_oxygens_on_Si": 0.22, "share_of_its_oxygens_on_Hf": 0.39}}, "Si_O_Si_bridges": 41, "oxygens_on_one_Si": 14, "O_O_bonds": 0}, "structure_from_the_learned_potentials": {"cell_angstrom": [10.5, 10.5, 30.0], "elements": "O O O Si O O Si O O Si Si Si O O Si Si O Si O Si O Si Si Si O O Si O Si O O O Si Si O O Si O O Si O O Si O O O O O O O O O O Si O Si Si O O Si O O O O O O O O Si O O O O Hf Hf O O O O O O O O Hf Hf O O Hf O O O Hf O O O O Hf Hf O O O O Hf O Hf O O O Hf O Hf Hf O O O O O Hf Hf Hf O O O Hf Hf O O Hf O Hf O O O Hf O Hf O O O O Hf O Hf O O Ta O O O O Ta O O Po O Po O O Ta O O O O O O Po Po O Ta O", "tags": "01101111001111000100001000001101110101111011110100001100111001111000101021211221222121121211111111222211122221221211122112212211122222112112221111111111111111111111111111", "positions_angstrom": [[9.99, 1.163, 5.484], [7.165, 1.407, 10.888], [3.189, 1.395, 15.257], [6.334, 0.602, 7.273], [10.201, 8.374, 9.486], [4.224, 6.343, 10.269], [9.752, 3.221, 17.002], [0.005, 9.191, 12.056], [8.33, 4.993, 7.976], [7.31, 4.896, 9.24], [10.309, 2.106, 9.437], [5.51, 7.289, 9.756], [9.371, 0.838, 9.672], [1.152, 2.13, 10.407], [10.016, 8.405, 7.864], [2.273, 7.023, 7.094], [2.165, 5.665, 6.196], [4.476, 6.748, 11.864], [5.89, 4.426, 8.56], [10.462, 2.546, 6.273], [2.137, 4.033, 8.265], [7.879, 7.685, 6.05], [4.157, 3.925, 11.96], [8.198, 4.75, 6.359], [9.816, 9.944, 7.363], [5.176, 10.099, 6.721], [4.969, 8.501, 6.943], [7.59, 0.715, 6.255], [6.735, 2.847, 11.439], [6.886, 6.472, 9.545], [8.616, 7.689, 7.488], [5.132, 2.928, 11.181], [0.089, 1.795, 14.734], [9.5, 8.523, 10.958], [2.608, 6.528, 8.619], [7.39, 4.132, 10.638], [9.007, 10.452, 6.038], [1.265, 2.767, 14.125], [2.932, 4.281, 10.873], [7.884, 0.294, 9.978], [9.446, 9.527, 16.633], [3.49, 7.952, 6.499], [2.811, 2.868, 14.663], [3.341, 7.303, 12.793], [9.629, 3.44, 10.119], [3.715, 7.398, 15.456], [8.546, 9.016, 5.287], [4.995, 1.915, 17.319], [6.987, 0.029, 8.638], [0.841, 7.789, 7.143], [8.214, 6.169, 5.516], [1.482, 3.083, 5.912], [5.62, 7.837, 11.35], [2.616, 7.458, 14.273], [6.249, 7.796, 6.205], [5.566, 3.624, 7.161], [2.354, 5.166, 9.464], [4.934, 5.289, 12.447], [0.223, 0.309, 14.172], [2.477, 4.132, 6.68], [10.492, 2.224, 7.855], [10.303, 4.636, 16.382], [8.132, 9.408, 10.757], [1.873, 8.888, 14.05], [3.155, 3.913, 15.84], [5.664, 2.043, 7.474], [4.088, 3.887, 6.533], [4.992, 8.235, 8.532], [0.349, 9.278, 13.669], [6.736, 4.058, 6.112], [0.925, 5.428, 10.224], [9.41, 3.754, 5.929], [3.571, 0.418, 22.7], [9.236, 0.263, 20.579], [2.158, 5.675, 23.184], [0.194, 2.015, 16.358], [4.932, 5.675, 20.77], [8.779, 2.176, 24.664], [8.781, 9.172, 24.665], [5.321, 7.874, 19.291], [1.043, 0.426, 22.899], [6.294, 3.927, 22.9], [0.721, 9.176, 24.711], [6.478, 5.662, 19.422], [10.075, 0.425, 24.292], [0.346, 0.342, 19.101], [1.763, 10.084, 17.057], [2.159, 9.175, 23.185], [8.216, 2.847, 16.696], [8.78, 5.677, 24.667], [7.605, 9.188, 21.045], [8.945, 3.867, 20.563], [4.942, 2.261, 20.846], [7.199, 7.671, 14.027], [7.669, 5.499, 21.133], [7.088, 3.159, 12.954], [3.752, 7.372, 20.502], [6.39, 2.069, 19.396], [8.822, 7.42, 22.707], [3.529, 9.173, 24.658], [8.823, 0.421, 22.708], [0.721, 2.176, 24.712], [4.672, 7.608, 17.197], [2.978, 9.191, 20.935], [4.879, 3.948, 16.856], [6.295, 0.428, 22.899], [3.57, 3.922, 22.701], [1.042, 3.925, 22.896], [4.822, 7.425, 24.286], [10.207, 2.179, 20.868], [7.411, 9.176, 23.192], [2.157, 2.176, 23.184], [10.231, 9.236, 21.351], [5.969, 2.176, 24.713], [5.1, 3.883, 18.951], [9.131, 9.104, 19.081], [2.412, 2.155, 21.089], [4.822, 0.424, 24.285], [10.075, 3.925, 24.29], [1.144, 2.15, 19.459], [2.355, 3.813, 19.074], [1.044, 7.424, 22.898], [6.296, 7.427, 22.901], [3.775, 3.93, 20.53], [4.822, 3.925, 24.285], [5.969, 5.675, 24.713], [6.086, 3.835, 15.363], [7.004, 9.188, 19.041], [2.356, 5.802, 20.814], [7.409, 2.176, 23.191], [3.528, 2.173, 24.655], [3.53, 5.676, 24.656], [0.722, 5.674, 24.711], [10.075, 7.424, 24.29], [8.609, 6.84, 16.119], [9.308, 7.623, 20.606], [3.572, 7.421, 22.7], [7.798, 0.656, 18.971], [0.686, 7.82, 19.436], [8.82, 3.924, 22.708], [7.41, 5.676, 23.193], [5.969, 9.178, 24.712], [3.81, 0.524, 20.611], [7.772, 7.167, 19.21], [5.459, 0.083, 19.615], [0.272, 9.189, 17.879], [4.41, 9.634, 17.03], [9.848, 8.248, 14.435], [7.547, 3.914, 19.113], [9.041, 7.052, 11.48], [8.008, 8.713, 15.552], [6.688, 8.583, 16.984], [7.64, 10.316, 14.754], [1.238, 5.9, 18.87], [5.599, 5.834, 17.396], [7.284, 2.184, 14.886], [3.138, 6.978, 18.529], [9.448, 5.502, 13.808], [3.437, 0.625, 17.016], [3.536, 3.228, 13.25], [10.131, 5.599, 20.309], [1.478, 6.331, 14.455], [2.912, 1.091, 18.838], [10.118, 3.297, 18.589], [7.626, 2.192, 21.056], [0.603, 3.845, 11.505], [7.807, 6.158, 12.871], [0.625, 7.403, 16.917], [10.261, 6.332, 15.49], [9.228, 2.46, 14.177]]}, "structure_after_r2SCAN": {"cell_angstrom": [10.5, 10.5, 30.0], "elements": "O O O Si O O Si O O Si Si Si O O Si Si O Si O Si O Si Si Si O O Si O Si O O O Si Si O O Si O O Si O O Si O O O O O O O O O O Si O Si Si O O Si O O O O O O O O Si O O O O Hf Hf O O O O O O O O Hf Hf O O Hf O O O Hf O O O O Hf Hf O O O O Hf O Hf O O O Hf O Hf Hf O O O O O Hf Hf Hf O O O Hf Hf O O Hf O Hf O O O Hf O Hf O O O O Hf O Hf O O Ta O O O O Ta O O Po O Po O O Ta O O O O O O Po Po O Ta O", "tags": "01101111001111000100001000001101110101111011110100001100111001111000101021211221222121121211111111222211122221221211122112212211122222112112221111111111111111111111111111", "positions_angstrom": [[9.99, 1.163, 5.484], [7.149, 1.4, 10.839], [3.019, 1.255, 15.008], [6.334, 0.602, 7.273], [10.203, 8.339, 9.459], [4.304, 6.242, 10.17], [9.678, 3.17, 16.78], [0.006, 9.144, 11.929], [8.33, 4.993, 7.976], [7.31, 4.896, 9.24], [10.293, 2.122, 9.444], [5.531, 7.272, 9.727], [9.38, 0.828, 9.671], [1.093, 2.218, 10.457], [10.016, 8.405, 7.864], [2.273, 7.023, 7.094], [2.165, 5.665, 6.196], [4.43, 6.682, 11.769], [5.89, 4.426, 8.56], [10.462, 2.546, 6.273], [2.137, 4.033, 8.265], [7.879, 7.685, 6.05], [4.099, 3.884, 11.845], [8.198, 4.75, 6.359], [9.816, 9.944, 7.363], [5.176, 10.099, 6.721], [4.969, 8.501, 6.943], [7.59, 0.715, 6.255], [6.657, 2.826, 11.362], [6.922, 6.485, 9.512], [8.616, 7.689, 7.488], [5.079, 2.942, 10.998], [-0.018, 1.718, 14.517], [9.459, 8.459, 10.904], [2.608, 6.528, 8.619], [7.352, 4.146, 10.646], [9.007, 10.452, 6.038], [1.151, 2.681, 13.858], [2.863, 4.332, 10.837], [7.893, 0.28, 9.967], [9.349, 9.445, 16.394], [3.49, 7.952, 6.499], [2.69, 2.739, 14.44], [3.208, 7.231, 12.575], [9.546, 3.452, 10.066], [3.606, 7.204, 15.237], [8.546, 9.016, 5.287], [4.883, 1.828, 17.009], [6.987, 0.029, 8.638], [0.841, 7.789, 7.143], [8.214, 6.169, 5.516], [1.482, 3.083, 5.912], [5.575, 7.798, 11.319], [2.501, 7.321, 14.072], [6.249, 7.796, 6.205], [5.566, 3.624, 7.161], [2.29, 5.167, 9.452], [4.859, 5.236, 12.406], [0.153, 0.214, 14.036], [2.477, 4.132, 6.68], [10.492, 2.224, 7.855], [10.22, 4.571, 16.149], [8.109, 9.374, 10.713], [1.799, 8.781, 13.949], [3.012, 3.794, 15.609], [5.664, 2.043, 7.474], [4.088, 3.887, 6.533], [4.992, 8.235, 8.532], [0.294, 9.192, 13.54], [6.736, 4.058, 6.112], [0.841, 5.441, 10.161], [9.41, 3.754, 5.929], [3.458, 0.358, 22.44], [9.126, 0.205, 20.336], [2.046, 5.614, 22.925], [0.121, 1.969, 16.131], [4.821, 5.601, 20.497], [8.666, 2.116, 24.404], [8.668, 9.112, 24.406], [5.199, 7.828, 19.05], [0.93, 0.365, 22.639], [6.182, 3.866, 22.64], [0.609, 9.116, 24.451], [6.389, 5.588, 19.175], [9.962, 0.364, 24.032], [0.224, 0.278, 18.836], [1.68, 9.953, 16.855], [2.047, 9.114, 22.925], [8.153, 2.764, 16.492], [8.667, 5.616, 24.407], [7.493, 9.13, 20.788], [8.846, 3.805, 20.328], [4.842, 2.187, 20.621], [7.077, 7.642, 13.819], [7.568, 5.435, 20.871], [6.909, 3.095, 12.892], [3.644, 7.307, 20.259], [6.295, 1.999, 19.177], [8.71, 7.359, 22.447], [3.416, 9.112, 24.398], [8.71, 0.36, 22.448], [0.608, 2.115, 24.452], [4.529, 7.506, 16.991], [2.873, 9.128, 20.652], [4.736, 3.867, 16.637], [6.182, 0.367, 22.639], [3.457, 3.862, 22.442], [0.929, 3.864, 22.637], [4.71, 7.364, 24.026], [10.118, 2.12, 20.614], [7.298, 9.116, 22.932], [2.045, 2.116, 22.924], [10.122, 9.173, 21.086], [5.856, 2.115, 24.453], [5.002, 3.77, 18.711], [9.009, 9.046, 18.834], [2.31, 2.086, 20.815], [4.709, 0.364, 24.025], [9.962, 3.864, 24.031], [1.042, 2.074, 19.203], [2.242, 3.774, 18.828], [0.932, 7.364, 22.638], [6.183, 7.366, 22.641], [3.684, 3.854, 20.294], [4.71, 3.864, 24.026], [5.857, 5.614, 24.454], [6.013, 3.765, 15.224], [6.885, 9.128, 18.812], [2.247, 5.74, 20.567], [7.297, 2.116, 22.931], [3.415, 2.113, 24.395], [3.417, 5.616, 24.396], [0.61, 5.613, 24.451], [9.962, 7.364, 24.031], [8.464, 6.724, 15.832], [9.204, 7.555, 20.361], [3.459, 7.36, 22.44], [7.687, 0.593, 18.709], [0.548, 7.725, 19.146], [8.707, 3.863, 22.448], [7.297, 5.615, 22.933], [5.856, 9.117, 24.453], [3.699, 0.46, 20.362], [7.666, 7.101, 18.96], [5.335, 0.027, 19.341], [0.164, 9.096, 17.679], [4.332, 9.536, 16.709], [9.738, 8.154, 14.207], [7.46, 3.85, 18.864], [8.978, 6.995, 11.4], [7.894, 8.663, 15.357], [6.59, 8.504, 16.757], [7.48, 10.259, 14.552], [1.139, 5.769, 18.668], [5.463, 5.754, 17.179], [7.182, 2.085, 14.761], [3.008, 6.899, 18.285], [9.355, 5.364, 13.557], [3.337, 0.512, 16.769], [3.491, 3.08, 13.071], [10.047, 5.515, 20.078], [1.347, 6.2, 14.151], [2.814, 1.034, 18.569], [10.054, 3.279, 18.354], [7.538, 2.12, 20.794], [0.452, 3.937, 11.483], [7.707, 6.113, 12.747], [0.519, 7.327, 16.63], [10.155, 6.273, 15.272], [9.107, 2.326, 13.946]]}, "run_times": ["melt and quench of 2 cells with the learned potential PET-MAD, 64 runs (170 atoms): 2,126 to 9,686 s each on 4 vCPUs (AMD EPYC, Intel Xeon).", "r²SCAN relaxation, 126 runs (170 atoms): 477 to 2,727 s each on 16 vCPUs (AMD EPYC, Intel Xeon).", "HSE06 single point, 4 runs (170 atoms): 732 to 1,342 s each on 16 vCPUs (AMD EPYC, Intel Xeon)."]}